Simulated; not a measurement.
{"property": "XPS core-level shifts at a defect", "host": "α-Al₂O₃", "formula": "Al2O3", "space_group": "R-3c", "defect": "a vacancy of O next to a vacancy of O", "symbol": "v_O–v_O(0)", "charge": 0, "series": ["Core-level shifts of the host's atoms around native defects in α-Al₂O₃"], "method": "Every value is calculated by DFT, and not measured, in the plane-wave PAW program VASP 6.6.1. The cell has 190 sites, on a lattice from r²SCAN in our DFT code, with one mean-value k-point, a cutoff of 410 eV and the PAW files Al_GW and O. The start is the lowest state of this charge in an earlier search of many sites, shapes and spins, in r²SCAN and HSE06. Its relaxation is in the meta-GGA r²SCAN, as a closed shell. That state's bonds, charges and core levels are used to choose at most three atoms, within 5.5 Å of the defect. On that structure, r²SCAN, the screened hybrid HSE06 and the GGA PBEsol give each one's binding energy as the difference of two total energies (ΔSCF), without and with a whole core hole. Its electron leaves the cell, the valence electrons relax, and the atoms and the other core electrons are held. The hole has no spin, and there is no spin–orbit coupling. Such an energy holds a constant of the PAW file, so only its shift is given, from a reference in the same supercell. Our own code aligns each cell with the perfect one by its far atoms' core levels, and takes out the potential of a charged defect's images, as Kumagai and Oba's point charges (Phys. Rev. B 89, 195205) in the crystal's calculated static permittivity. Bader charges are from critic2, with the smooth valence density summed in the whole density's basins, so they can differ from all-electron ones. The warm-ups start from neutral atoms' density, which in a charged cell draws a harmless warning from VASP's mixer (BRMIX).", "definitions": "A positive shift is to a higher binding energy. It's that between two peaks of one sample, with one Fermi level, in the limit of few defects. A defect that moves the Fermi level also moves all the peaks together, which isn't counted. A charged defect's own potential is counted, with no screening by free carriers or by a nearby defect of the other sign. The initial-state part is from the Kohn–Sham core level in the ground state, and the screening part is the rest, which is negative where the electrons screen the hole better than at the reference. The final state is the one that an SCF with a closed shell reached, and there are no satellites, widths or intensities. Few atoms lie beside a dilute defect, so a shift doesn't show that its peak could be seen. A small v is a vacancy.", "lab_check": "This method missed its lab check, whose mark was a mean miss of 25%. On 36 shifts of a host's atom with one or two known bonds changed, r²SCAN's mean miss was 0.63 eV, or 56% of the measured shifts' mean size (59% in HSE06 and 52% in PBEsol). Of the 34 that were measured at 0.3 eV or more, it gave 33 the right sign and 1 almost no shift, but it gave the smaller shift of Si–H in silicon the wrong sign. All are lines of O, C, Si, Ge or As, so no metal's line was checked, and none was measured at a lone defect in a bulk crystal. They are of the same bond at a surface, at an interface or in a film, where its strain, screening and charge differ. Our shift was too large in 13 of the 14 where our defect was charged (mostly O–H), and too small in 15 of the 22 where it was neutral. On 6 shifts between two forms of a guest, mostly in heavily doped or implanted samples, r²SCAN's mean miss was 2.55 eV (89%), with every sign right. Most of that miss is from two shifts in SiO₂ between forms of opposite charge, which it made about 2.5 times too large.", "known_error": "In our tests in r²SCAN, a cell about twice as large moved 35 shifts at 16 charged defects by a mean 0.02 eV (1.5% of their mean size) and at most 0.08, and 12 shifts at 6 neutral ones by a mean 0.04 eV (6%) and at most 0.15, at a deep defect in silicon. A cutoff of 600 eV with harder PAW files for the light elements moved 20 shifts by a mean 0.01 eV (0.7%). Like atoms' core levels in the perfect cells differ by up to 0.04 eV, and mostly by under 0.01, so a shift of under 0.1 eV means little. Searching 61 defects again, with three times the random moves, found a lower state at 7 of their 183 stable charges (4%).", "notes": ["Any electrons in the empty site are counted in its neighbours' Bader charges, and can be shared out unevenly among like atoms, so only their sum is reliable.", "In our tests on a few gas molecules, the frozen core of this PAW file for Al put two Al 2p shifts a mean 0.15 eV (12%) off all-electron ΔSCF's in PySCF."], "lines": [{"line": "Al 2p", "atom": "Al1", "which": "the Al whose bonds the defect changes most, or one of several such, which is on or near a site of its own, 1.7 Å from the nearest part of the defect", "neighbours_in_r²SCAN": "4 O at 1.87 to 2.06 Å", "Bader_charge_in_r²SCAN_e": 1.58, "against": "the line of Al in the perfect crystal", "shift_eV": {"r²SCAN": -0.92, "HSE06": -0.83, "PBEsol": -0.78}, "agreement_between_methods": "The three methods agree on the sign. They span 0.14 eV, or 17% of their mean size.", "parts_in_r²SCAN_eV": {"initial_state": -0.16, "screening": -0.76}, "alignment_and_images_included_in_r²SCAN_eV": -0.07, "reference_sites_in_r²SCAN": [{"neighbours": "6 O at 1.86 to 1.97 Å", "Bader_charge_e": 2.51}]}, {"line": "O 1s", "atom": "O9", "which": "of the O at and around the defect, the one with the largest initial-state shift, which is on or near a site of its own, 2.5 Å from the nearest part of the defect", "neighbours_in_r²SCAN": "4 Al at 1.85 to 1.99 Å", "Bader_charge_in_r²SCAN_e": -1.71, "against": "the line of O in the perfect crystal", "shift_eV": {"r²SCAN": -0.18, "HSE06": -0.17, "PBEsol": -0.17}, "agreement_between_methods": "The three methods agree on the sign. They span 0.01 eV, or 6% of their mean size.", "parts_in_r²SCAN_eV": {"initial_state": 0.1, "screening": -0.28}, "alignment_and_images_included_in_r²SCAN_eV": -0.07, "reference_sites_in_r²SCAN": [{"neighbours": "4 Al at 1.86 to 1.97 Å", "Bader_charge_e": -1.67}]}], "structure_in_r²SCAN": {"shape": "A 4-fold site of O is empty. A 4-fold site of O is empty. The two empty sites are 2.62 Å apart.", "largest_force_eV_per_Å": 0.03, "triplet_above_the_closed_shell_at_this_structure_and_k_point_eV": 2.6, "nearest_and_most_shifted_atoms": {"columns": "atom, x, y and z (Å from the defect's middle), Bader charge (e), and initial-state shift (eV; Al 2p and O 1s) from its own site in the perfect crystal, or for one of the defect's own atoms from its reference", "rows": ["Al1 0.055 1.282 -0.301 +1.58 -0.16", "Al2 -0.055 -1.283 0.301 +1.59 -0.16", "Al3 2.327 0.004 -1.899 +1.99 +0.05", "Al4 -2.327 -0.004 1.900 +1.99 +0.05", "Al5 0.012 1.395 2.404 +2.44 -0.02", "Al6 -0.012 -1.395 -2.404 +2.44 -0.02", "O7 -0.717 2.601 1.085 -1.70 +0.04", "O8 0.717 -2.601 -1.086 -1.70 +0.04", "O9 -1.464 -1.370 -1.097 -1.71 +0.10", "O10 1.465 1.370 1.097 -1.71 +0.10", "O11 -1.638 1.260 3.246 -1.70 +0.10", "O12 1.638 -1.260 -3.246 -1.70 +0.10", "O13 -0.913 -0.002 -3.239 -1.68 +0.05", "O14 0.913 0.002 3.239 -1.68 +0.05", "O15 1.643 -1.474 1.083 -1.69 +0.02", "O16 -1.642 1.474 -1.083 -1.69 +0.01", "O17 3.827 0.004 -3.248 -1.67 -0.06", "O18 -3.827 -0.004 3.248 -1.67 -0.06"]}, "primitive_cell_Å": ["-4.7596 0.0000 0.0000", "2.3798 -4.1219 0.0000", "-2.3798 1.3740 4.3321"], "supercell_matrix": [[-2, -3, -1], [0, 2, -1], [3, 0, -1]], "nearest_image_Å": 12.7}, "run_times": ["r²SCAN relaxation in VASP, with core levels and a triplet's single point (188 atoms): 476 s on 16 vCPUs (Intel Xeon).", "r²SCAN relaxation of the perfect cell in VASP, with core levels and Bader charges (190 atoms): 284 s on 16 vCPUs (AMD EPYC).", "r²SCAN single point in VASP, and its Bader charges in critic2, 2 runs (188 to 190 atoms): 186 to 226 s each on 16 vCPUs (AMD EPYC).", "r²SCAN single points without a core hole and with each, in VASP, from a semilocal warm-up, 3 runs (188 to 190 atoms): 305 to 496 s each on 16 vCPUs (AMD EPYC, Intel Xeon).", "HSE06 single point without a core hole, in VASP, from a semilocal warm-up, 2 runs (188 to 190 atoms): 979 to 1,200 s each on 16 vCPUs (AMD EPYC).", "HSE06 single point with a core hole, in VASP, from a semilocal warm-up, 4 runs (188 to 190 atoms): 1,090 to 1,332 s each on 16 vCPUs (AMD EPYC, Intel Xeon).", "PBEsol single points without a core hole and with each, in VASP, from a semilocal warm-up, 3 runs (188 to 190 atoms): 177 to 247 s each on 16 vCPUs (AMD EPYC, Intel Xeon).", "PBEsol single point without a core hole, in VASP, from a semilocal warm-up (190 atoms): 63 s on 16 vCPUs (Intel Xeon)."]}